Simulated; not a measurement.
{"formula": "CrO2F2", "space_group": "P2_1/c", "property": "a calculation that gave no result", "of": {"calculation": "a search for hops corrected by DFT", "settings": {"ion": "F", "by": "interstitial", "directions": 1}}, "method": {"name": "a search for hops corrected by DFT, for the crystal as relaxed in r²SCAN+rVV10", "program": "UPET 0.3.1, and the DFT code"}, "notes": ["The remaining notes are on the crystal's structure and ground state.", "In a chromate or an alkali metal's vanadate, the gap in r²SCAN+rVV10 can be too wide, as four were by 15 to 23% in our tests."], "caution": "The crystal's structure or ground state is in some doubt; see the notes after the results.", "structure": {"cell": {"a": 5.717, "b": 4.853, "c": 8.823, "beta": 93.06}, "sites": [["Cr", "4e", 0.1924, 0.0574, 0.3749], ["O", "4e", 0.305, 0.1755, 0.9409], ["O", "4e", 0.3969, 0.6126, 0.8134], ["F", "4e", 0.0457, 0.1759, 0.2056], ["F", "4e", 0.1527, 0.6398, 0.0474]], "relaxed_in": "r²SCAN+rVV10", "starting_structure": "a measured one from the Crystallography Open Database"}, "ground_state": {"method": "r²SCAN+rVV10", "program": "dft", "energy_above_hull_meV_per_atom": 115, "magnetic_order": "none"}, "notes_on_the_results": {"notes": ["No barrier is given for interstitial F, since DFT didn't settle the saddle in 10 steps from the learned potential's structure. The search ran in the learned potential PET-OMat, in a supercell of 80 atoms that repeats every 10.3 Å, with the crystal's lattice held. The interstitial is made by adding F⁻, against a uniform background charge. As the potential relaxes it in this supercell, without DFT, the interstitial can rest in several forms. Form A is at (0.49, 0.31, 0.13), with 1 O at 1.41 Å. Form B, which is 0.01 eV higher, is at (0.40, 0.16, 0.02), with 1 O at 1.40 Å. Form C, which is 0.04 eV higher, is at (0.52, 0.45, 0.28), with 1 O at 1.41 Å. Form D, which is 0.05 eV higher, is at (0.39, 0.46, 0.38), with 1 O at 1.40 Å. In r²SCAN+rVV10, form A is the lowest, and form C is 0.03 eV higher, form B is 0.06 eV higher and form D is 0.51 eV higher. As DFT relaxed form A, an atom moved 0.9 Å, so its energy may be another form's. As DFT relaxed form B, an atom moved 0.8 Å, so its energy may be another form's. As DFT relaxed form C, an atom moved 0.9 Å, so its energy may be another form's. Energies are counted from the interstitial's lowest form, and the potential's values, in the same supercell, are in brackets. Those values, all of the potential's other figures below and the lengths of the hops come from structures that the potential relaxed and DFT didn't. The interstitial's hop calculated in r²SCAN+rVV10 is one from form A to form C, of 3.22 Å, with its saddle at 0.15 eV (0.29). DFT's steps broke off before they had settled the saddle at 0.15 eV, so that energy is only the last step's, and is no result. The potential's own energies, on structures that it relaxed and DFT didn't, give 0.29 eV in this supercell. Taken as they stand, DFT's give a path along b at 0.15 eV. That figure comes from a run that broke down, so it is no result. The path also needs 1 other kind of hop, with a lower saddle, which only the potential calculated. Within one search, any second potential only recalculates the energies, with no atom moved, and its figures aren't given here.", "The remaining notes are on the crystal's structure and ground state.", "Started from a learned potential's guess instead, DFT relaxes the crystal into another form, with space group P2_1/c and 13.88 Å³ per atom, which is 10 meV per atom lower, and which the energy above the hull doesn't count."]}, "run_times": {"this_calculation": ["The learned potential PET-MAD, relaxations and nudged elastic bands for an interstitial's hops, then single points of the smaller cell in PET-OMat (81 atoms, at least 16 paths, minima and saddles relaxed again with 321 atoms): 4.2 h on 16 vCPUs (Intel Xeon).", "The learned potential PET-OMat, relaxations and nudged elastic bands for an interstitial's hops, then single points of the smaller cell in PET-MAD (81 atoms, at least 18 paths, minima and saddles relaxed again with 321 atoms): 3.2 h on 16 vCPUs (AMD EPYC).", "The learned potential PET-OMat, finite-difference Hessian to precondition DFT's steps, 5 runs (81 atoms): 68 to 77 s each on 4 vCPUs (AMD EPYC), summing to 5.9 min.", "r²SCAN+rVV10 single point, 43 runs (81 atoms, 1 k-point, charged cell): 15 to 37 s each on 4 vCPUs (AMD EPYC), summing to 20 min.", "Together these used 120 vCPU-hours."]}}